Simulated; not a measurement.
{"formula": "Ca2Pd5Au2In", "space_group": "P4/mbm", "property": "Mössbauer parameters", "of": {"nucleus": "197Au"}, "method": {"name": "r²SCAN", "program": "dft", "known_error": "Those of linear gold(I) were 11 to 38% too small, and those of square-planar gold(III) up to 1.9 mm/s off, most of all where the measured one is near zero."}, "notes": ["Spin–orbit coupling is left out, which can move the gradients at and beside Au and In. In our tests it moved some heavy elements' by next to nothing, and Bi's in Bi₂Se₃ by over half.", "The line was fitted to shifts from −1.47 to +2.45 mm/s, so one outside that range may be further off."], "values": {"sites": {"Au": {"isomer_shift_mm_per_s": null, "quadrupole_splitting_mm_per_s": -3.38, "Vzz_1e21_V_per_m2": -30.8, "asymmetry": 0.46, "Vzz_axis": "along c"}}}, "structure": {"cell": {"a": 9.682, "c": 4.048}, "sites": [["Ca", "4g", 0.169, 0.669, 0], ["Pd", "2c", 0, 0.5, 0.5], ["Pd", "8j", 0.0621, 0.1965, 0.5], ["Au", "4g", 0.3708, 0.8708, 0], ["In", "2a", 0, 0, 0]], "relaxed_in": "r²SCAN", "starting_structure": "a calculated one from the Alexandria database"}, "ground_state": {"method": "r²SCAN", "program": "dft", "energy_above_hull_meV_per_atom": 45, "magnetic_order": "none"}, "notes_on_the_results": {"notes": ["The parameters are for atoms at rest. Velocities are for the γ ray of 77.3 keV. The splitting has the sign of eQVzz, for the ground level's tabulated quadrupole moment Q of +547 mb (Stone, IAEA, INDC(NDS)-0833, 2021).", "At Au the isomer shift comes out as +4.65 mm/s.", "By Löwdin's projections in the DFT code, Au's d orbitals hold 9.67 electrons, and dxy + dx²−y² − (dxz + dyz)/2 − dz² is +0.01, with z along the axis of Vzz. These counts move charge from anions to cations, so they compare only between sites with like neighbours, and to about 0.03 electron. A positive imbalance makes Vzz more positive, but uneven p orbitals, which aren't counted, often outweigh it.", "The isomer shift is against a source in Pt, from the density at the nucleus by a straight line that is fitted to the measured shifts of 12 sites. It misses those by nearly a fifth of their range, so the shift isn't given as a value."]}, "run_times": {"this_property": ["r²SCAN single point with electric field gradients (20 atoms, 500 k-points): 2.5 min on 4 vCPUs (Intel Xeon).", "r²SCAN single point with electric field gradients on a coarser k-mesh as a check (20 atoms, 252 k-points): 90 s on 4 vCPUs (Intel Xeon).", "r²SCAN single point (20 atoms, 252 k-points): 37 s on 16 vCPUs (Intel Xeon).", "Together these used 26 vCPU-minutes."]}}